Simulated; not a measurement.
{"formula": "Ta1.25V3.75Ge3", "space_group": "I4/mcm", "property": "random alloy", "of": {"alloy": "(Ta1-xVx)5Ge3", "x": 0.75}, "method": {"name": "r²SCAN on a special quasirandom cell of 64 atoms, at 0 K and without the entropy of mixing", "program": "The DFT code, and icet 4.0 for the arrangement", "known_error": "We have no test on such alloys, and in our tests on eight alloys of two metals, the mixing energy missed the measured or fitted one by 17 meV per atom on average, and by 48 in Cu–Au."}, "notes": ["In our tests on metals, r²SCAN made strong magnets' moments 14% too large on average, and gave moments to many that have no magnetic order, which can also shift a mixing energy.", "Ta is spread evenly over 2 kinds of site, though real atoms may prefer one.", "The formation energy is relative to bcc Ta, bcc V and diamond Ge."], "values": {"mixing_energy_meV_per_atom": 22.4, "interaction_parameter_eV_per_shared_site": 0.191, "formation_energy_eV_per_atom": -0.393, "net_spin_moment_μB_per_atom": 0.0, "mean_sizes_of_spin_moments_in_atomic_spheres_μB": {"Ta": 0.09, "V": 0.83}, "density_g_per_cm3": 9.04, "volume_Å3_per_atom": 14.58, "volume_above_vegards_law_percent": 0.7}, "structure": {"cell": {"a": 9.74, "c": 4.918}, "sites": [[{"Ta": 0.25, "V": 0.75}, "4b", 0, 0.5, 0.25], [{"Ta": 0.25, "V": 0.75}, "16k", 0.0761, 0.2265, 0], ["Ge", "4a", 0, 0, 0.25], ["Ge", "8h", 0.165, 0.665, 0]], "relaxed_in": "r²SCAN", "starting_structure": "one between the relaxed Ta5Ge3 and V5Ge3, both begun in the structure of Ta5Ge3, which is a calculated one from the Materials Project"}, "ground_state": {"method": "r²SCAN", "program": "dft", "energy_above_hull_meV_per_atom": 39}, "notes_on_the_results": {"notes": ["Among measured and predicted phases the hull is of V5Ge3 (I4/mcm), TaVGe (Pnma) and Ge, and lies 17 meV per atom below the end members in this structure, from which the mixing energy is taken.", "The mixing energy takes the end members on the cell's own k-points, and would be 22.5 meV per atom with them on their usual meshes. In our tests on small cells of metals, the k-points left errors of up to 4 meV per atom in the mixing energy.", "The cell's spins were started in the antiferromagnetic order that was found for V5Ge3. No other start was tried, so a lower state may exist, and a real alloy's spins may be disordered. The mixing energy is taken from each end member's own lowest state, which for Ta5Ge3 has no moments.", "The structure is the supercell's average, in Ta5Ge3's symmetry, and the atoms lie up to 0.15 Å from its sites. A learned potential took the relaxation's first steps, and DFT finished it."]}, "run_times": {"this_property": ["r²SCAN single point, 5 runs (16 atoms): from 13 s (45 k-points, spin-polarised) to 53 s (360 k-points) on 4 vCPUs, summing to 2.3 min.", "r²SCAN relaxation (16 atoms, 160 k-points, 5 steps): 25 s on 4 vCPUs (Intel Xeon 6975P-C).", "r²SCAN single point with band energies (16 atoms, 160 k-points, bands at 129 k-points): 11 s on 16 vCPUs (AMD EPYC).", "r²SCAN single point with density of states (16 atoms, 81 k-points, 648-point k-mesh for the density of states): 30 s on 4 vCPUs (Intel Xeon Platinum 8488C).", "r²SCAN+SOC single point with density of states (16 atoms, 81 k-points, 648-point k-mesh for the density of states): 65 s on 4 vCPUs (Intel Xeon 6975P-C).", "The learned potential PET-OMat, first guess at the structure, which DFT may not use (16 atoms): 11 s on 4 vCPUs (AMD EPYC).", "r²SCAN single point, 6 runs (16 atoms): from 18 s (160 k-points, light settings) to 42 s (500 k-points) on 4 vCPUs (Intel Xeon), summing to 3.3 min.", "r²SCAN single point, 9 runs: from 14 s (16 atoms, 160 k-points, spin-polarised, light settings) to 19 min (64 atoms, 120 k-points, spin-polarised) on 16 vCPUs (Intel Xeon), summing to 26 min.", "r²SCAN relaxation, 4 runs: from 10 s (16 atoms, 160 k-points, 5 steps) to 9.8 min (64 atoms, 48 k-points, spin-polarised, 5 steps) on 16 vCPUs, summing to 11 min.", "r²SCAN single point with band energies (16 atoms, 384 k-points, bands at 166 k-points, spin-polarised): 60 s on 16 vCPUs (Intel Xeon).", "The learned potential PET-OMat, relaxations of the shaken end members, with the choice of their supercell (64 atoms): 15 s on 4 vCPUs (AMD EPYC).", "icet and the learned potential PET-OMat, search for a special quasirandom structure, and its relaxation to start DFT from (64 atoms): 21 s on 4 vCPUs (AMD EPYC).", "Together these used 11 vCPU-hours.", "Of these, the runs added for a random alloy's supercell (methods run: r²SCAN, a learned potential) used 11 vCPU-hours.", "A calculation may also rest on runs that weren't added for it.", "Its runs, timed or not, include those on its pure end members."]}}